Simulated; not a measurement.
{"formula": "AgCd2InS4", "space_group": "I-42m", "property": "quasiparticle band gap", "method": {"name": "G₀W₀ from r²SCAN with the DFT code's correction for the incomplete basis, without phonons or spin–orbit coupling, but for the values that name the coupling", "program": "The DFT code, with the basis correction from", "known_error": "In our tests on 29 compounds of Ag, G₀W₀ from r²SCAN with the basis correction and the self-energy's diagonal alone missed 16 measured band gaps by 0.2 eV on average (by 7% in the median) and by 0.4 at worst, and was too wide in 4 and too narrow in 12. It lay from 0.27 eV below to 0.70 eV above the 13 measured optical gaps, which excitons can lower, and differed from them by 9% in the median. Spin–orbit coupling was included in those tests."}, "notes": ["For the gap with spin–orbit coupling, each band edge is moved as the coupling moves it in r²SCAN.", "Excitons absorb light below this gap: by some tens of meV in a covalent semiconductor, by up to several tenths of an eV in an oxide, and by 1 to 4 eV where molecular ions or separate groups, such as NO₂⁻ or VO₄³⁻, hold them."], "values": {"band_gap_eV": 2.04, "gap_type": "direct", "valence_top_at": "Γ", "conduction_bottom_at": "Γ", "least_direct_gap_eV": 2.04, "numerical_error_eV": 0.25, "quasiparticle_weight_at_valence_top": 0.76, "quasiparticle_weight_at_conduction_bottom": 0.8, "gap_between_the_same_states_in_r²SCAN_eV": 1.13, "gap_between_the_same_states_with_bare_exchange_eV": 7.7, "band_gap_with_spin_orbit_eV": 2.03, "least_direct_gap_with_spin_orbit_eV": 2.03}, "structure": {"cell": {"a": 5.864, "c": 11.463}, "sites": [["Ag", "2a", 0, 0, 0], ["Cd", "4d", 0, 0.5, 0.25], ["In", "2b", 0, 0, 0.5], ["S", "8i", 0.2444, 0.2444, 0.377]], "relaxed_in": "r²SCAN+rVV10", "starting_structure": "a calculated one from the Alexandria database"}, "ground_state": {"method": "r²SCAN+rVV10", "program": "dft", "energy_above_hull_meV_per_atom": 5, "band_gap_eV": 1.08, "magnetic_order": "none"}, "notes_on_the_results": {"notes": ["G₀W₀ starts from r²SCAN without rVV10, whose gap on this structure is 1.13 eV.", "On 64 k-points, with the screening and the empty bands cut off at 100 eV, G₀W₀'s gap is an unconverged 1.66 eV between the final edge states. Extrapolating the mesh, from 32 and 64 points, changes that by +0.04 eV. The DFT code's own correction for the incomplete basis, taken from two further runs on that finer mesh, one without it and one with it and with the program's own choice of bands and screening cutoff, changes it by +0.34 eV. The numerical error is about ±0.25 eV, mostly from the basis. The basis's share of that error isn't measured for this crystal, but is taken as 40% of the correction, and at least 0.25 eV.", "The compact d levels of Ag converge very slowly with the basis in GW, so where they form a band edge, the gap rests on the DFT code's correction for that basis, and may be off by a few tenths of an eV.", "Spin–orbit coupling changes r²SCAN's gap by under 0.02 eV.", "As is usual, this G₀W₀ takes only the self-energy's diagonal, and linearises the quasiparticle equation. The weights Z are from the runs without the basis correction.", "The DFT code gives the quasiparticle levels and their correction for the basis, and our own scripts extrapolate them in k-points and interpolate them onto a denser mesh of k-points."]}, "run_times": {"this_property": ["G₀W₀@r²SCAN quasiparticle energies with their ground state (8 atoms, 32 k-points, 496 bands, 100 eV screening cutoff): 31 s on 4 vCPUs (AMD EPYC).", "G₀W₀@r²SCAN quasiparticle energies with their ground state (8 atoms, 4×4×4 k-mesh, 496 bands, 100 eV screening cutoff): 27 s on 16 vCPUs (AMD EPYC).", "r²SCAN+rVV10 single point with band energies (8 atoms, 75 k-points, bands at 10 k-points): 9 s on 4 vCPUs (AMD EPYC).", "G₀W₀@r²SCAN quasiparticle energies without the basis correction, with their ground state (8 atoms, 4×4×4 k-mesh, 496 bands, 100 eV screening cutoff): 2.7 min on 4 vCPUs (Intel Xeon).", "G₀W₀@r²SCAN quasiparticle energies with the basis correction, with their ground state (8 atoms, 4×4×4 k-mesh, 302 bands, 100 eV screening cutoff): 2.6 min on 4 vCPUs (Intel Xeon).", "r²SCAN single point, 2 runs (8 atoms): 9 s (75 k-points) and 10 s (200 k-points) on 4 vCPUs (AMD EPYC).", "r²SCAN single point with band energies, 2 runs (8 atoms, 75 k-points): 7 s (bands at 3 k-points) and 15 s (bands at 49 k-points) on 4 vCPUs (AMD EPYC).", "r²SCAN+SOC single point with band energies (8 atoms, 75 k-points, with a search for the band edges over many further k-points): 13 s on 16 vCPUs (AMD EPYC).", "Together these used 37 vCPU-minutes."]}}